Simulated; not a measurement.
{"formula": "Ca2InSn3", "space_group": "Cmmm", "property": "Bader charges", "method": {"name": "r²SCAN, with Bader's analysis of the density", "program": "our DFT code", "known_error": "In our tests on over 100 crystals, our DFT code's and VASP's mean charges of an element differed by 0.01 e in the median, and by about 0.3 e at most, in perchlorates, where our DFT code's match a calculation with all the electrons."}, "notes": ["Sites are numbered by element in the order of the structure's list, and are given only where an element's atoms differ by 0.05 e or more.", "A Bader charge is not an oxidation state: in a salt it's usually smaller, and in an alloy it also counts how the atoms share the space.", "Our own script averages the atoms' charges, and gives any maximum of the density on a bond between two like atoms of a non-metal or metalloid to those atoms.", "Electrons between the atoms, as in an electride, count as an atom's unless the density has a maximum there.", "The values leave out spin–orbit coupling."], "values": {"mean_charges_e": {"Ca": 1.31, "In": -0.17, "Sn": -0.82}, "charges_of_unlike_sites_e": {"Sn1": -0.63, "Sn2": -0.91}, "mean_basin_volumes_Å3": {"Ca": 14.7, "In": 27.8, "Sn": 34.8}}, "structure": {"cell": {"a": 4.702, "b": 14.692, "c": 4.68}, "sites": [["Ca", "4i", 0, 0.3455, 0], ["In", "2a", 0, 0, 0], ["Sn", "2c", 0.5, 0, 0.5], ["Sn", "4j", 0, 0.1757, 0.5]], "relaxed_in": "r²SCAN", "starting_structure": "a calculated one, made by putting other elements into a structure from the Materials Project or the Crystallography Open Database and relaxing it with the learned potential PET-OMat"}, "ground_state": {"method": "r²SCAN", "program": "our DFT code", "energy_above_hull_meV_per_atom": 82, "magnetic_order": "none"}, "run_times": {"this_property": ["Our DFT code, r²SCAN single point with Bader charges (6 atoms, 576 k-points): 24 s on 4 vCPUs (AMD EPYC)."]}}